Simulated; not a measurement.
{"material": "β-Al₀.₇₅In₀.₂₅GaO₃/β-Al₀.₅In₀.₂₅Ga₁.₂₅O₃ on β-Ga₂O₃(−201)", "family": "junctions of β-Ga₂O₃'s alloys", "design": {"substrate": "beta-Ga2O3", "face": "-201", "first": "beta-Al0.75In0.25GaO3", "second": "beta-Al0.5In0.25Ga1.25O3"}, "junction": "β-Al₀.₇₅In₀.₂₅GaO₃/β-Al₀.₅In₀.₂₅Ga₁.₂₅O₃ on β-Ga₂O₃(−201)", "structure": "β-gallia", "substrate": "β-Ga₂O₃", "face": "(−201)", "method": {"program": "dft", "version": "0.2.0 for most permittivities and relaxations of superlattices", "settings": "PAW at 520 eV. Each layer is relaxed in r²SCAN as a strained bulk crystal. Its band edges are those of a dielectric-dependent hybrid, which is PBE0 with its share of exact exchange set once to the inverse of the layer's electronic permittivity in r²SCAN. r²SCAN adds the shifts from a finer k-mesh and from spin–orbit coupling. The potentials at the atoms of an r²SCAN superlattice line up the two layers, whose middles are held while the interfaces relax, and the barriers are the mean of its two interfaces'."}, "check_against_measurements": {"summary": "The barrier for electrons was compared with 10 measured junctions of β-(Al,Ga)₂O₃ on β-Ga₂O₃ (Bhuiyan et al., 2020, 2021 and 2023; Wakabayashi et al., 2018), each a valence offset from photoemission plus measured gaps, with up to 52% Al, which was rounded to eighths. Its mean error was 0.07 eV in a value and 0.12 eV in a change between two junctions, but nine of the ten come from one laboratory and are uncertain by 0.15 to 0.2 eV, and four are on (100), which isn't offered here since its calculated value depends by up to 0.2 eV on where the alloy's cell is cut. The barrier for holes, on which the type of alignment rests, failed its check, and the face's effect, alloys with In or more Al, other substrates and the gaps are unchecked.", "properties": {"barrier for electrons": {"bar": "met", "least_change_taken_as_resolved": "0.2 eV"}}, "failed": {"barrier for holes": "an error in a change of 0.133 eV, against a bar of 0.06 and 0.125 for predicting no change"}}, "warnings": "An alloy is one small ordered cell, the interfaces are undoped, and the atoms don't vibrate. Whether a layer could be grown, or would relax its strain, separate or take another structure, is untested.", "definitions": "The barrier for electrons is the second layer's conduction edge less the first's, and that for holes is the first's valence edge less the second's. Of the four methods, the last is the result, and the only one that the check against measurements speaks of. The substrate only sets the lattice in the plane. Strain is positive under tension, against a lattice that in an alloy is interpolated linearly between calculated ones.", "barriers_from_the_first_layer_into_the_second_eV": {"r²SCAN": {"electrons": -0.219, "holes": -0.036}, "HSE06": {"electrons": -0.21, "holes": -0.047}, "dielectric-dependent hybrid": {"electrons": -0.241, "holes": -0.103}, "that hybrid with spin–orbit coupling": {"electrons": -0.241, "holes": -0.103}}, "calculated_alignment": "straddling (type I)", "layers": [{"material": "β-Al₀.₇₅In₀.₂₅GaO₃", "is_an_ordered_model_of_an_alloy": true, "strains_along_the_cell_vectors_in_the_plane_percent": [-0.35, 0.07], "principal_strains_in_the_plane_percent": [-0.35, 0.07], "strain_along_the_growth_percent": 0.08, "mean_bonds_A": {"In–O": 2.132, "Al–O": 1.95, "Ga–O in tetrahedra": 1.846}, "electronic_permittivity_r2scan": 3.5, "share_of_exact_exchange": 0.286, "orbitals_of_the_edges_r2scan": {"valence": {"O 2p": 0.982, "Ga 3d": 0.009}, "conduction": {"O 2s": 0.293, "O 2p": 0.071, "In 5s": 0.152, "Al 3s": 0.124, "Ga 4s": 0.344, "Ga 4p": 0.009}}, "gap_eV": {"r²SCAN": 3.323, "HSE06": 4.428, "dielectric-dependent hybrid": 5.526, "that hybrid with spin–orbit coupling": 5.527}, "structure_before_relaxing_A": {"symbols": ["O", "O", "O", "O", "O", "O", "O", "O", "O", "O", "O", "O", "In", "Al", "Al", "Al", "Ga", "Ga", "Ga", "Ga"], "cell": [[14.736743, 0.0, 0.0], [0.0, 3.039, 0.0], [3.422588, 0.0, 4.676211]], "positions": [[3.292158, 0.0, 1.014738], [10.66053, 1.5195, 1.014738], [13.05815, 0.0, 1.028766], [5.689778, 1.5195, 1.028766], [8.216411, 0.0, 1.239196], [15.584782, 1.5195, 1.239196], [9.942921, 0.0, 3.437015], [2.574549, 1.5195, 3.437015], [5.101181, 0.0, 3.647445], [12.469553, 1.5195, 3.647445], [14.867173, 0.0, 3.661473], [7.498801, 1.5195, 3.661473], [5.031028, 0.0, 0.028057], [12.3994, 1.5195, 0.028057], [13.128303, 0.0, 4.648154], [5.759931, 1.5195, 4.648154], [14.728133, 0.0, 1.800341], [7.359761, 1.5195, 1.800341], [3.431198, 0.0, 2.87587], [10.79957, 1.5195, 2.87587]]}, "structure_after_relaxing_A": {"symbols": ["O", "O", "O", "O", "O", "O", "O", "O", "O", "O", "O", "O", "In", "Al", "Al", "Al", "Ga", "Ga", "Ga", "Ga"], "cell": [[14.736743, 0.0, 0.0], [0.0, 3.039, 0.0], [3.466158, 0.0, 4.676155]], "positions": [[3.111278, 0.0, 1.039505], [10.739568, 1.5195, 0.947756], [13.016521, 0.0, 0.985783], [5.78249, 1.5195, 1.181574], [8.375839, 0.0, 1.210131], [15.530991, 1.5195, 1.225555], [10.169881, 0.0, 3.357777], [2.509757, 1.5195, 3.48436], [4.998786, 0.0, 3.752545], [12.622782, 1.5195, 3.706159], [14.904583, 0.0, 3.676283], [7.354487, 1.5195, 3.623778], [5.032727, 0.0, -0.010642], [12.382154, 1.5195, -0.012887], [13.26635, 0.0, 4.659876], [5.660214, 1.5195, 4.67245], [14.67696, 0.0, 1.803752], [7.489216, 1.5195, 1.767479], [3.36806, 0.0, 2.897434], [11.036377, 1.5195, 2.792878]]}}, {"material": "β-Al₀.₅In₀.₂₅Ga₁.₂₅O₃", "is_an_ordered_model_of_an_alloy": true, "strains_along_the_cell_vectors_in_the_plane_percent": [-0.81, -0.49], "principal_strains_in_the_plane_percent": [-0.81, -0.49], "strain_along_the_growth_percent": 0.56, "mean_bonds_A": {"In–O": 2.13, "Al–O": 1.953, "Ga–O": 1.993, "Ga–O in tetrahedra": 1.844}, "electronic_permittivity_r2scan": 3.59, "share_of_exact_exchange": 0.278, "orbitals_of_the_edges_r2scan": {"valence": {"O 2p": 0.983, "Ga 3d": 0.01}, "conduction": {"O 2s": 0.295, "O 2p": 0.065, "In 5s": 0.135, "Al 3s": 0.076, "Ga 4s": 0.415, "Ga 4p": 0.009}}, "gap_eV": {"r²SCAN": 3.067, "HSE06": 4.171, "dielectric-dependent hybrid": 5.182, "that hybrid with spin–orbit coupling": 5.183}, "structure_before_relaxing_A": {"symbols": ["O", "O", "O", "O", "O", "O", "O", "O", "O", "O", "O", "O", "In", "Al", "Ga", "Al", "Ga", "Ga", "Ga", "Ga"], "cell": [[14.736743, 0.0, 0.0], [0.0, 3.039, 0.0], [3.447411, 0.0, 4.710045]], "positions": [[3.297545, 0.0, 1.02208], [10.665917, 1.5195, 1.02208], [13.063611, 0.0, 1.03621], [5.695239, 1.5195, 1.03621], [8.222989, 0.0, 1.248162], [15.59136, 1.5195, 1.248162], [9.961166, 0.0, 3.461883], [2.592794, 1.5195, 3.461883], [5.120543, 0.0, 3.673835], [12.488915, 1.5195, 3.673835], [14.88661, 0.0, 3.687966], [7.518238, 1.5195, 3.687966], [5.031177, 0.0, 0.02826], [12.399549, 1.5195, 0.02826], [13.152977, 0.0, 4.681785], [5.784605, 1.5195, 4.681785], [14.73769, 0.0, 1.813368], [7.369318, 1.5195, 1.813368], [3.446465, 0.0, 2.896678], [10.814836, 1.5195, 2.896678]]}, "structure_after_relaxing_A": {"symbols": ["O", "O", "O", "O", "O", "O", "O", "O", "O", "O", "O", "O", "In", "Al", "Ga", "Al", "Ga", "Ga", "Ga", "Ga"], "cell": [[14.736743, 0.0, 0.0], [0.0, 3.039, 0.0], [3.454112, 0.0, 4.717903]], "positions": [[3.11031, 0.0, 1.056234], [10.776393, 1.5195, 0.9615], [13.049876, -0.0, 0.972454], [5.741629, 1.5195, 1.210007], [8.310127, 0.0, 1.256267], [15.54212, 1.5195, 1.235841], [10.129218, -0.0, 3.386073], [2.533009, 1.5195, 3.507521], [5.002428, 0.0, 3.795764], [12.593011, 1.5195, 3.669541], [14.956164, -0.0, 3.687212], [7.335273, 1.5195, 3.676792], [5.019824, -0.0, 0.00072], [12.425003, 1.5195, -0.020959], [13.24002, -0.0, 4.690929], [5.64737, 1.5195, 4.727805], [14.694509, -0.0, 1.818486], [7.435745, 1.5195, 1.824459], [3.382413, 0.0, 2.915677], [10.984115, 1.5195, 2.80671]]}}], "superlattice": {"thicknesses_A": {"β-Al₀.₅In₀.₂₅Ga₁.₂₅O₃": 14.2, "β-Al₀.₇₅In₀.₂₅GaO₃": 14.0}, "atoms_held": [1, 4, 7, 10, 13, 16, 19, 22, 25, 28, 31, 34, 37, 40, 43, 46, 49, 52, 55, 58, 61, 64, 67, 70, 73, 76, 79, 82, 85, 88, 91, 94, 97, 100, 103, 106, 109, 112, 115, 118], "structure_before_relaxing_A": {"symbols": ["O", "O", "O", "O", "O", "O", "O", "O", "O", "O", "O", "O", "O", "O", "O", "O", "O", "O", "O", "O", "O", "O", "O", "O", "O", "O", "O", "O", "O", "O", "O", "O", "O", "O", "O", "O", "In", "In", "In", "Al", "Al", "Al", "Ga", "Ga", "Ga", "Al", "Al", "Al", "Ga", "Ga", "Ga", "Ga", "Ga", "Ga", "Ga", "Ga", "Ga", "Ga", "Ga", "Ga", "O", "O", "O", "O", "O", "O", "O", "O", "O", "O", "O", "O", "O", "O", "O", "O", "O", "O", "O", "O", "O", "O", "O", "O", "O", "O", "O", "O", "O", "O", "O", "O", "O", "O", "O", "O", "In", "In", "In", "Al", "Al", "Al", "Al", "Al", "Al", "Al", "Al", "Al", "Ga", "Ga", "Ga", "Ga", "Ga", "Ga", "Ga", "Ga", "Ga", "Ga", "Ga", "Ga"], "cell": [[14.736743, 0.0, 0.0], [0.0, 3.039, 0.0], [6.024067, 0.0, 28.182174]], "positions": [[3.11031, 0.0, 1.056234], [6.564422, 0.0, 5.774137], [10.018534, 0.0, 10.49204], [10.776393, 1.5195, 0.9615], [14.230505, 1.5195, 5.679403], [2.947874, 1.5195, 10.397306], [13.049876, 0.0, 0.972454], [1.767245, 0.0, 5.690357], [5.221357, 0.0, 10.40826], [5.741629, 1.5195, 1.210007], [9.195741, 1.5195, 5.92791], [12.649853, 1.5195, 10.645813], [8.310127, 0.0, 1.256267], [11.764239, 0.0, 5.97417], [15.218351, 0.0, 10.692073], [0.805377, 1.5195, 1.235841], [4.259489, 1.5195, 5.953744], [7.713601, 1.5195, 10.671647], [10.129218, 0.0, 3.386073], [13.58333, 0.0, 8.103976], [17.037442, 0.0, 12.821879], [2.533009, 1.5195, 3.507521], [5.987121, 1.5195, 8.225424], [9.441233, 1.5195, 12.943327], [5.002428, 0.0, 3.795764], [8.45654, 0.0, 8.513667], [11.910652, 0.0, 13.23157], [12.593011, 1.5195, 3.669541], [16.047123, 1.5195, 8.387444], [4.764492, 1.5195, 13.105347], [14.956164, 0.0, 3.687212], [3.673533, 0.0, 8.405115], [7.127645, 0.0, 13.123018], [7.335273, 1.5195, 3.676792], [10.789385, 1.5195, 8.394695], [14.243497, 1.5195, 13.112598], [5.019824, 0.0, 0.00072], [8.473936, 0.0, 4.718623], [11.928048, 0.0, 9.436526], [18.44907, 1.5195, 28.161215], [1.142372, 1.5195, 4.696944], [4.596484, 1.5195, 9.414847], [13.24002, 0.0, 4.690929], [16.694132, 0.0, 9.408832], [5.411501, 0.0, 14.126735], [5.64737, 1.5195, 4.727805], [9.101482, 1.5195, 9.445708], [12.555594, 1.5195, 14.163611], [14.694509, 0.0, 1.818486], [3.411878, 0.0, 6.536389], [6.86599, 0.0, 11.254292], [7.435745, 1.5195, 1.824459], [10.889857, 1.5195, 6.542362], [14.343969, 1.5195, 11.260265], [3.382413, 0.0, 2.915677], [6.836525, 0.0, 7.63358], [10.290637, 0.0, 12.351483], [10.984115, 1.5195, 2.80671], [14.438227, 1.5195, 7.524613], [3.155596, 1.5195, 12.242516], [13.473613, 0.0, 15.193214], [16.939771, 0.0, 19.869369], [5.669186, 0.0, 24.545524], [6.36516, 1.5195, 15.101465], [9.831318, 1.5195, 19.77762], [13.297476, 1.5195, 24.453775], [8.642113, 0.0, 15.139492], [12.108271, 0.0, 19.815647], [15.574429, 0.0, 24.491802], [16.144825, 1.5195, 15.335283], [4.87424, 1.5195, 20.011438], [8.340398, 1.5195, 24.687593], [4.001431, 0.0, 15.36384], [7.467589, 0.0, 20.039995], [10.933747, 0.0, 24.71615], [11.156583, 1.5195, 15.379264], [14.622741, 1.5195, 20.055419], [18.088899, 1.5195, 24.731574], [5.795473, 0.0, 17.511486], [9.261631, 0.0, 22.187641], [12.727789, 0.0, 26.863796], [12.872092, 1.5195, 17.638069], [16.33825, 1.5195, 22.314224], [19.804408, 1.5195, 26.990379], [15.361121, 0.0, 17.906254], [18.827279, 0.0, 22.582409], [7.556694, 0.0, 27.258564], [8.248374, 1.5195, 17.859868], [11.714532, 1.5195, 22.536023], [15.18069, 1.5195, 27.212178], [10.530175, 0.0, 17.829992], [13.996333, 0.0, 22.506147], [17.462491, 0.0, 27.182302], [17.716822, 1.5195, 17.777487], [6.446237, 1.5195, 22.453642], [9.912395, 1.5195, 27.129797], [15.395062, 0.0, 14.143067], [4.124477, 0.0, 18.819222], [7.590635, 0.0, 23.495377], [8.007746, 1.5195, 14.140822], [11.473904, 1.5195, 18.816977], [14.940062, 1.5195, 23.493132], [8.891942, 0.0, 18.813585], [12.3581, 0.0, 23.48974], [15.824258, 0.0, 28.165895], [16.022549, 1.5195, 18.826159], [19.488707, 1.5195, 23.502314], [8.218122, 1.5195, 28.178469], [10.302552, 0.0, 15.957461], [13.76871, 0.0, 20.633616], [17.234868, 0.0, 25.309771], [17.851551, 1.5195, 15.921188], [6.580966, 1.5195, 20.597343], [10.047124, 1.5195, 25.273498], [13.730395, 0.0, 17.051143], [17.196553, 0.0, 21.727298], [5.925968, 0.0, 26.403453], [6.661969, 1.5195, 16.946587], [10.128127, 1.5195, 21.622742], [13.594285, 1.5195, 26.298897]]}, "structure_after_relaxing_A": {"symbols": ["O", "O", "O", "O", "O", "O", "O", "O", "O", "O", "O", "O", "O", "O", "O", "O", "O", "O", "O", "O", "O", "O", "O", "O", "O", "O", "O", "O", "O", "O", "O", "O", "O", "O", "O", "O", "In", "In", "In", "Al", "Al", "Al", "Ga", "Ga", "Ga", "Al", "Al", "Al", "Ga", "Ga", "Ga", "Ga", "Ga", "Ga", "Ga", "Ga", "Ga", "Ga", "Ga", "Ga", "O", "O", "O", "O", "O", "O", "O", "O", "O", "O", "O", "O", "O", "O", "O", "O", "O", "O", "O", "O", "O", "O", "O", "O", "O", "O", "O", "O", "O", "O", "O", "O", "O", "O", "O", "O", "In", "In", "In", "Al", "Al", "Al", "Al", "Al", "Al", "Al", "Al", "Al", "Ga", "Ga", "Ga", "Ga", "Ga", "Ga", "Ga", "Ga", "Ga", "Ga", "Ga", "Ga"], "cell": [[14.736743, 0.0, 0.0], [0.0, 3.039, 0.0], [6.024067, 0.0, 28.182174]], "positions": [[3.113868, 0.0, 1.054146], [6.564422, 0.0, 5.774137], [10.017333, -0.0, 10.488515], [10.727668, 1.5195, 0.95842], [14.230505, 1.5195, 5.679403], [2.9474, 1.5195, 10.394652], [13.021026, -0.0, 0.990997], [1.767245, 0.0, 5.690357], [5.218769, -0.0, 10.405378], [5.778474, 1.5195, 1.203922], [9.195741, 1.5195, 5.92791], [12.646612, 1.5195, 10.643264], [8.367699, 0.0, 1.232145], [11.764239, 0.0, 5.97417], [15.217505, -0.0, 10.688915], [0.794543, 1.5195, 1.23232], [4.259489, 1.5195, 5.953744], [7.713443, 1.5195, 10.667987], [10.135291, 0.0, 3.394447], [13.58333, 0.0, 8.103976], [17.044284, 0.0, 12.814737], [2.53105, 1.5195, 3.504938], [5.987121, 1.5195, 8.225424], [9.445202, 1.5195, 12.939326], [5.001697, -0.0, 3.794483], [8.45654, 0.0, 8.513667], [11.909473, -0.0, 13.223297], [12.59151, 1.5195, 3.666584], [16.047123, 1.5195, 8.387444], [4.777266, 1.5195, 13.095134], [14.954632, -0.0, 3.686344], [3.673533, 0.0, 8.405115], [7.136174, 0.0, 13.11177], [7.34655, 1.5195, 3.66114], [10.789385, 1.5195, 8.394695], [14.240876, 1.5195, 13.102832], [5.032401, 0.0, 0.004865], [8.473936, 0.0, 4.718623], [11.927221, -0.0, 9.432137], [18.407618, 1.5195, 28.184224], [1.142372, 1.5195, 4.696944], [4.594148, 1.5195, 9.410988], [13.237463, -0.0, 4.688568], [16.694132, 0.0, 9.408832], [5.42514, 0.0, 14.121031], [5.64912, 1.5195, 4.721736], [9.101482, 1.5195, 9.445708], [12.554941, 1.5195, 14.151934], [14.682279, -0.0, 1.818475], [3.411878, 0.0, 6.536389], [6.863722, -0.0, 11.245965], [7.481734, 1.5195, 1.802327], [10.889857, 1.5195, 6.542362], [14.342095, 1.5195, 11.251218], [3.380998, -0.0, 2.915803], [6.836525, 0.0, 7.63358], [10.290614, -0.0, 12.344061], [10.980416, 1.5195, 2.802321], [14.438227, 1.5195, 7.524613], [3.165481, 1.5195, 12.238634], [13.470334, -0.0, 15.195087], [16.939771, 0.0, 19.869369], [5.670406, 0.0, 24.548858], [6.414735, 1.5195, 15.104879], [9.831318, 1.5195, 19.77762], [13.297892, 1.5195, 24.456452], [8.671557, 0.0, 15.119854], [12.108271, 0.0, 19.815647], [15.576779, 0.0, 24.494724], [16.108012, 1.5195, 15.341106], [4.87424, 1.5195, 20.011438], [8.343715, 1.5195, 24.690311], [3.943678, -0.0, 15.387419], [7.467589, 0.0, 20.039995], [10.93448, 0.0, 24.718798], [11.16783, 1.5195, 15.382952], [14.622741, 1.5195, 20.055419], [18.088763, 1.5195, 24.734832], [5.789648, -0.0, 17.503356], [9.261631, 0.0, 22.187641], [12.72068, -0.0, 26.87031], [12.874491, 1.5195, 17.640731], [16.33825, 1.5195, 22.314224], [19.800914, 1.5195, 26.993979], [15.362164, 0.0, 17.907921], [18.827279, 0.0, 22.582409], [7.557959, 0.0, 27.266932], [8.249799, 1.5195, 17.862837], [11.714532, 1.5195, 22.536023], [15.167613, 1.5195, 27.223455], [10.531588, 0.0, 17.830821], [13.996333, 0.0, 22.506147], [17.45369, -0.0, 27.193281], [17.70655, 1.5195, 17.79258], [6.446237, 1.5195, 22.453642], [9.91543, 1.5195, 27.139028], [15.382377, -0.0, 14.138342], [4.124477, 0.0, 18.819222], [7.591531, 0.0, 23.499494], [8.049636, 1.5195, 14.117822], [11.473904, 1.5195, 18.816977], [14.942373, 1.5195, 23.496941], [8.894378, 0.0, 18.815987], [12.3581, 0.0, 23.48974], [15.810409, -0.0, 28.172022], [16.020618, 1.5195, 18.832709], [19.488707, 1.5195, 23.502314], [8.218691, 1.5195, 28.190083], [10.314957, 0.0, 15.957544], [13.76871, 0.0, 20.633616], [17.237069, 0.0, 25.318187], [17.80529, 1.5195, 15.942827], [6.580966, 1.5195, 20.597343], [10.049282, 1.5195, 25.282121], [13.732076, 0.0, 17.050911], [17.196553, 0.0, 21.727298], [5.926118, 0.0, 26.410538], [6.665644, 1.5195, 16.95162], [10.128127, 1.5195, 21.622742], [13.584925, 1.5195, 26.303101]]}}, "run_times": ["r²SCAN relaxation of a strained layer in the DFT code (20 atoms): 77 s on 16 vCPUs (AMD EPYC).", "r²SCAN bands and permittivity of a strained layer in the DFT code (20 atoms): 299 s on 16 vCPUs (AMD EPYC).", "r²SCAN, HSE06, dielectric-dependent hybrid and spin–orbit levels of a strained layer in the DFT code (20 atoms): 43 s on 16 vCPUs (AMD EPYC).", "r²SCAN relaxation of a strained layer in the DFT code (20 atoms): 26 s on 16 vCPUs (AMD EPYC).", "r²SCAN bands and permittivity of a strained layer in the DFT code (20 atoms): 62 s on 16 vCPUs (AMD EPYC).", "r²SCAN, HSE06, dielectric-dependent hybrid and spin–orbit levels of a strained layer in the DFT code (20 atoms): 37 s on 16 vCPUs (AMD EPYC).", "r²SCAN relaxation of the superlattice (120 atoms): 164 s on 16 vCPUs (Intel Xeon)."]}